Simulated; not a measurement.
{"formula": "SrEuAg2Te2F2", "space_group": "P4mm", "property": "orbital make-up of the electronic states", "method": {"name": "r²SCAN, with Löwdin's projections of the states", "program": "our DFT code", "known_error": "In our tests on 61 crystals, our DFT code and VASP agreed within 0.05 eV on a centre and 1 point on a share nine times in ten, but another choice of orbitals often changes a share by 10 to 60% of itself, and typically moves a centre by 0.1 eV, or by 0.3 for an early metal's d and 0.7 for a metal's p."}, "notes": ["Our DFT code projects the states on free atoms' orbitals, made orthogonal by Löwdin's method, and our own script averages over energy, so counts and shares are approximate.", "A shell's centre is the mean energy of the middle 80% of its filled states, over all its element's atoms, and its marks are the means around their 10% and 90% points. Its count includes its share of the bonds, so a formally empty shell has one too.", "What a shell has below the lowest energy that is counted, as in the 2s bands of N, O and F, is left out, so its count can be short.", "Energies are from the valence-band top, and states are counted down to −12 eV, or −17 for Te 5s. A shell may have gaps between its marks, so its centre is a mean and needn't be a level. Weight in a distant band can pull a mark far out, and the centre too.", "The shares of the highest filled and the lowest empty state are means over any states that are degenerate with them. Those within 0.3 eV can differ, since a flatter band nearby can outweigh that state.", "The empty d shell of Sr is projected on for the shares, and not for the counts.", "The d shells of Sr and Eu are wide enough to take in part of the neighbours' states, so their weight in the filled states can be too high.", "These states are calculated without spin–orbit coupling, which would split Eu 4f and Te 5p, and could mix or swap the make-up of the band edges.", "The remaining notes are on the crystal's structure and ground state.", "r²SCAN can make the volume of a compound of divalent Eu 5% too small.", "r²SCAN puts europium's filled 4f states too high, so the real gap may be much wider than r²SCAN's.", "The ground state's two gaps alone don't show whether spin–orbit coupling has inverted the bands.", "With spin–orbit coupling a gap in r²SCAN is usually too narrow, unless the bands are inverted, so it needn't be nearer the real one than the gap without.", "r²SCAN can choose the wrong magnetic order, or give one to a crystal that really has none."], "caution": "Some of these results are doubtful; see the notes after them.", "structure": {"cell": {"a": 4.312, "c": 9.686}, "sites": [["Ag", "2c", 0.5, 0, 0], ["Sr", "1a", 0, 0, 0.3684], ["Eu", "1b", 0.5, 0.5, 0.6412], ["Te", "1a", 0, 0, 0.7998], ["Te", "1b", 0.5, 0.5, 0.2002], ["F", "2c", 0.5, 0, 0.503]], "relaxed_in": "r²SCAN", "starting_structure": "a calculated one from the Open Quantum Materials Database"}, "values": {"filled_shells": {"Ag 4d": {"electrons_per_atom": 9.8, "centre_eV": -5.37, "lower_mark_eV": -6.2, "upper_mark_eV": -3.8}, "Eu 5d": {"electrons_per_atom": 0.9, "centre_eV": -5.12, "lower_mark_eV": -7.6, "upper_mark_eV": -2.0}, "Eu 4f": {"electrons_per_atom": 7.0, "centre_eV": -0.1, "lower_mark_eV": -0.2, "upper_mark_eV": 0.0}, "Te 5s": {"electrons_per_atom": 1.8, "centre_eV": -12.29, "lower_mark_eV": -12.6, "upper_mark_eV": -10.0}, "Te 5p": {"electrons_per_atom": 4.9, "centre_eV": -3.61, "lower_mark_eV": -6.0, "upper_mark_eV": -1.9}, "F 2p": {"electrons_per_atom": 5.7, "centre_eV": -7.23, "lower_mark_eV": -7.6, "upper_mark_eV": -6.7}}, "shares_within_0.3_eV_of_the_valence_band_top_percent": {"Eu 4f": 98}, "shares_within_0.3_eV_of_the_conduction_band_bottom_percent": {"Te 5s": 23, "Te 5p": 16, "Eu 5d": 3, "Sr 4d": 1, "F 2p": 1, "Eu 4f": 1, "the rest": 55}, "shares_of_the_highest_filled_state_percent": {"Eu 4f": 99, "F 2p": 1}, "shares_of_the_lowest_empty_state_percent": {"Te 5s": 25, "Te 5p": 12, "Eu 5d": 1, "Sr 4d": 1, "the rest": 60}, "other_spins_edge_below_the_valence_band_top_eV": 1.31, "other_spins_edge_above_the_conduction_band_bottom_eV": 0.14, "top_and_bottom_have_opposite_spins": false}, "ground_state": {"method": "r²SCAN", "program": "our DFT code", "energy_above_hull_meV_per_atom": 7, "magnetic_order": "ferromagnetic", "kind_of_order_is_decided_in_this_method": false}, "notes_on_the_results": {"notes": ["The rest of the states lies in shells that aren't named, such as most elements' outer s, or in no orbital, as between the atoms. At the conduction-band bottom it is so large that the named shells are a poor description. Most metals' empty p shells aren't projected on, so their neighbours' counts and shares take in part of that weight.", "The remaining notes are on the crystal's structure and ground state.", "The magnetic order is undecided, since the lowest states are too close to rank with confidence.", "The gap depends on the order: in r²SCAN and on the same k-points, another state, with opposed spins and no net moment, has a gap that is 0.10 eV wider."]}, "run_times": {"this_property": ["Our DFT code, r²SCAN single point with density of states, 2 runs (8 atoms, 147 k-points, 1,014-point k-mesh for the density of states, spin-polarised): 66 to 79 s each on 16 vCPUs (Intel Xeon).", "Of these, the runs added for the analysis of the shells (methods run: r²SCAN) used 18 vCPU-minutes.", "Of these, the runs added for the analysis of the band edges (methods run: r²SCAN) used 21 vCPU-minutes.", "A calculation may also rest on runs that weren't added for it."]}}